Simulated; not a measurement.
{"formula": "Zr6MoCo5", "space_group": "Cmmm", "property": "orbital make-up of the electronic states", "method": {"name": "r²SCAN, with Löwdin's projections of the states", "program": "our DFT code", "known_error": "In our tests on 61 crystals, our DFT code and VASP agreed within 0.05 eV on a centre and 1 point on a share nine times in ten, but another choice of orbitals often changes a share by 10 to 60% of itself, and typically moves a centre by 0.1 eV, or by 0.3 for an early metal's d and 0.7 for a metal's p."}, "notes": ["Our DFT code projects the states on free atoms' orbitals, made orthogonal by Löwdin's method, and our own script averages over energy, so counts and shares are approximate.", "A shell's centre is the mean energy of the middle 80% of its filled states, over all its element's atoms, and its marks are the means around their 10% and 90% points. Its count includes its share of the bonds, so a formally empty shell has one too.", "Energies are from the Fermi level, and states are counted down to −12 eV, or −17 for Zr 4d and Mo 4d. A shell may have gaps between its marks, so its centre is a mean and needn't be a level. Weight in a distant band can pull a mark far out, and the centre too.", "Densities of states are of both spins, and are converged to about 5%, except beside narrow peaks and in dips. Those at the Fermi level are averaged over about 0.1 eV, so beside a steep edge they take in its tail.", "The rest of the states lies in shells that aren't named, such as most elements' outer s, or in no orbital, as between the atoms. Most metals' empty p shells aren't projected on, so their neighbours' counts and shares take in part of that weight.", "The remaining notes are on the crystal's structure and ground state.", "r²SCAN puts the magnetic metals Cr, Fe and Co too low in energy beside many of their compounds, so one that has been made can seem unstable, most of all where that element is among its competing phases.", "r²SCAN can give a metal moments that are too large, or that the real one lacks, and can choose the wrong order."], "structure": {"cell": {"a": 4.573, "b": 13.705, "c": 6.45}, "sites": [["Zr", "4k", 0, 0, 0.2521], ["Zr", "8n", 0, 0.3324, 0.2504], ["Mo", "2b", 0.5, 0, 0], ["Co", "2c", 0.5, 0, 0.5], ["Co", "4i", 0, 0.1678, 0], ["Co", "4j", 0, 0.167, 0.5]], "relaxed_in": "r²SCAN", "starting_structure": "a guess, made by putting other elements into a known structure and scaling its cell"}, "values": {"filled_shells": {"Zr 4d": {"electrons_per_atom": 3.1, "centre_eV": -2.19, "lower_mark_eV": -3.9, "upper_mark_eV": -0.6}, "Mo 4d": {"electrons_per_atom": 5.6, "centre_eV": -1.56, "lower_mark_eV": -3.4, "upper_mark_eV": -0.5}, "Co 3d": {"electrons_per_atom": 7.8, "centre_eV": -2.25, "lower_mark_eV": -3.5, "upper_mark_eV": -1.1}}, "states_at_the_fermi_level_per_eV_per_atom": 0.6, "mean_states_per_eV_per_atom_in_ranges_from_the_fermi_level": {"−1.5 to 0 eV": 1.12, "−0.3 to 0 eV": 0.56, "0 to 0.3 eV": 0.58, "0 to 1.5 eV": 0.76}, "shares_at_the_fermi_level_percent": {"Zr 4d": 53, "Co 3d": 18, "Mo 4d": 7, "the rest": 21}, "states_at_the_fermi_level_per_eV_per_atom_of_its_element": {"Zr 4d": 0.63, "Mo 4d": 0.52, "Co 3d": 0.26}}, "ground_state": {"method": "r²SCAN", "program": "our DFT code", "energy_above_hull_meV_per_atom": 35, "magnetic_order": "ferromagnetic"}, "notes_on_the_results": {"notes": ["Within 1.5 eV of the Fermi level the density of states, per eV and atom and averaged over about 0.1 eV, is highest (1.98) at −1.30 eV. Within 1.5 eV of the Fermi level it is lowest (0.45) at +1.00 eV."]}, "run_times": {"this_property": ["Our DFT code, r²SCAN single point with density of states (12 atoms, 384 k-points, 2,250-point k-mesh for the density of states, spin-polarised): 2.0 min on 16 vCPUs (Intel Xeon)."]}}